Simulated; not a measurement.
{"material": "amorphous SiO₂/largely crystalline HfO₂ with an oxide layer of 75% P and 25% Ga", "family": "dipole layers between amorphous silica and largely crystalline hafnia", "design": {"dopant": "P", "codopant": "Ga", "share": 25}, "added_cations_1e14_per_cm2": {"Ga": 1.81, "P": 5.44}, "method": "Learned potentials made this structure. NEP89 quenched the two films, and PET-MAD relaxed them, and then, with every mass set to 25 u, melted the middle of the stack at 5000 K, held it at 3200 K for 4.5 ps, cooled it to 1400 K in 9 ps and then to 100 K, and relaxed it. r²SCAN at 500 eV (PAW, Γ point, dipole correction) then relaxed it for up to 12 steps, towards 0.12 eV/Å. Atoms tagged 0 stayed where the potentials put them, and those tagged 2 moved as one body. The undoped stacks' and crystalline oxides' values were calculated beforehand in the DFT code, with the same PAW files. A threshold shift is the vacuum step of a blank, which is the same stack with a layer of HfO₂, less this stack's. In trials with P alone, no chain of bonds joined the silica to the hafnia in 3 of 16 cells. The shift of such a cell is that of two separate faces with the oxide between them, and not of a bonded gate stack.", "check_against_measurements": "This method missed its check: for six elements, differences between mean shifts were 0.32 V off, where 0.25 was allowed and predicting no change gives 0.44. That supports a large change's direction, and not its size. The other quantities are unchecked. No measured shift was compared for Ga. No measured shift was compared for P.", "limits": "There is no silicon channel, gate metal or fixed charge, and the layer was put at the interface by hand. The potentials have no explicit long-range electrostatics. PET-MAD's energies favour large dipoles more than r²SCAN's do, so it probably exaggerates differences between layers. The slab's free faces can set its gap. The melt's height is fixed by an assumed volume for each oxide, which the added thickness mostly repeats.", "note": "This is one small glass. Its step scatters from glass to glass by 0.6 to 1.2 V, depending on the layer, so only the mean of many is a prediction. A state's shares are as the DFT code divides it among the atoms, and another division would give other shares.", "zero_of_the_shifts": "The blank only adds HfO₂ to HfO₂, which should shift nothing, yet its vacuum step lies 0.26 ± 0.05 V from that of the stack with no layer, for an unknown cause. So the zero of these shifts is unsure by about that much, and those from the blank were mostly more negative than the measured ones.", "threshold_shift_of_all_cells_V": {"mean": -0.287, "standard_error": 0.1, "cells": 124, "mean_from_the_stack_with_no_layer": -0.021}, "r2SCAN": {"vacuum_step_hafnia_less_silica_eV": -0.763, "slab_gap_eV": 3.816, "highest_filled_state_shares": {"Si": 0.0, "O": 0.95, "Hf": 0.05, "P": 0.0, "Ga": 0.0}, "lowest_empty_state_shares": {"Si": 0.0, "O": 0.52, "Hf": 0.47, "P": 0.0, "Ga": 0.0}, "threshold_shift_V": -0.397, "largest_force_left_eV_per_angstrom": 0.145, "dopants": {"Ga": {"effective_coordination_number": 3.91, "oxygen_bond_angstrom": 1.848, "share_of_its_oxygens_on_Si": 0.12, "share_of_its_oxygens_on_Hf": 0.62}, "P": {"effective_coordination_number": 3.89, "oxygen_bond_angstrom": 1.533, "share_of_its_oxygens_on_Si": 0.24, "share_of_its_oxygens_on_Hf": 0.48}}, "Si_O_Si_bridges": 44, "oxygens_on_one_Si": 8, "O_O_bonds": 0}, "structure_from_the_learned_potentials": {"cell_angstrom": [10.5, 10.5, 30.0], "elements": "Si Si O O Si O Si O Si Si O O O O O O Si O O Si O O Si O O O O O Si O O O O Si O O Si Si O O Si O Si Si O O Si Si O O O O O O Si O O O O O O O Si O O Si O Si Si O O Si O O O O O O Hf O Hf O O O Hf O O O O O O O Hf O O Hf O O O Hf O Hf Hf Hf Hf O Hf O Hf Hf O Hf O O O O O Hf O O Hf Hf O O Hf Hf O O O O O O O O O Hf Hf O O O Hf O Hf Hf P O O O P O O O Ga O O O P P O O P O O O Ga P O O O O", "tags": "01010000111000011101111001001111111001100001110001010110001110011110111022211112211121111122122211112122122121122121211221212111121112221121111211111111111111111111111111", "positions_angstrom": [[4.026, 0.804, 6.035], [8.781, 4.748, 10.27], [7.85, 9.579, 5.188], [8.048, 6.037, 9.618], [6.425, 9.243, 5.946], [7.815, 1.216, 8.402], [9.622, 6.257, 5.864], [5.628, 2.714, 8.682], [4.698, 8.284, 10.428], [2.739, 2.507, 10.332], [2.11, 6.358, 11.584], [0.784, 2.546, 5.344], [5.471, 4.987, 5.395], [0.204, 5.222, 5.163], [9.85, 6.064, 7.482], [5.826, 7.663, 9.466], [6.98, 2.189, 9.465], [1.777, 10.339, 9.735], [6.724, 6.075, 7.456], [6.56, 6.281, 9.045], [10.209, 4.486, 9.544], [3.47, 3.929, 10.127], [1.665, 5.958, 13.066], [9.876, 7.841, 5.517], [8.093, 5.905, 5.354], [4.954, 9.857, 10.554], [2.8, 4.302, 5.283], [1.184, 4.244, 7.356], [9.138, 6.484, 12.739], [6.48, 1.398, 10.801], [1.617, 6.224, 8.972], [2.438, 2.125, 8.808], [6.508, 10.388, 20.445], [4.662, 4.025, 8.983], [5.58, 5.152, 9.641], [3.598, 0.368, 7.568], [8.024, 10.09, 8.312], [1.808, 7.208, 10.223], [6.959, 6.448, 11.962], [4.524, 2.376, 5.878], [1.084, 0.961, 5.647], [5.212, 10.276, 5.562], [9.383, 9.387, 5.758], [9.568, 8.871, 10.775], [0.224, 6.539, 13.349], [3.822, 1.612, 11.125], [1.238, 4.073, 5.744], [2.177, 0.593, 8.357], [4.113, 4.438, 7.536], [5.177, 0.485, 12.992], [6.049, 7.687, 5.548], [3.181, 8.02, 9.937], [2.629, 0.649, 5.166], [8.4, 9.27, 9.696], [4.665, 0.681, 14.526], [6.734, 9.429, 7.548], [9.28, 9.691, 7.364], [1.032, 0.646, 7.234], [7.914, 3.396, 10.01], [1.319, 2.065, 11.065], [0.435, 8.086, 10.292], [10.432, 10.447, 5.065], [4.257, 4.004, 5.978], [6.438, 8.135, 13.81], [9.203, 5.15, 11.777], [1.076, 0.448, 11.089], [10.08, 10.389, 11.202], [0.467, 5.274, 8.376], [5.134, 0.716, 11.396], [9.04, 7.966, 12.001], [2.986, 0.377, 14.568], [6.55, 6.152, 5.861], [5.386, 9.829, 24.123], [7.852, 8.41, 22.78], [2.837, 9.953, 24.236], [8.12, 9.792, 16.085], [4.242, 1.874, 19.904], [9.207, 9.467, 20.353], [5.584, 3.365, 16.456], [10.36, 9.981, 24.279], [9.688, 1.406, 23.926], [4.279, 4.863, 15.623], [0.052, 8.13, 22.211], [9.999, 5.349, 19.655], [9.455, 4.744, 23.793], [8.758, 7.425, 18.428], [2.657, 2.017, 17.492], [2.968, 4.904, 19.862], [6.424, 3.728, 20.493], [0.076, 4.835, 22.166], [2.948, 6.61, 24.164], [7.876, 4.558, 22.609], [2.413, 1.254, 19.567], [0.452, 3.069, 24.073], [8.321, 6.436, 24.254], [6.608, 10.014, 22.553], [0.551, 8.977, 17.518], [3.548, 9.586, 19.093], [5.203, 5.297, 22.065], [1.89, 8.471, 18.817], [5.416, 1.354, 22.317], [5.297, 8.848, 19.679], [4.091, 8.293, 23.674], [1.781, 3.065, 22.547], [6.133, 1.856, 19.9], [2.604, 8.32, 22.26], [1.493, 10.016, 22.63], [9.316, 5.581, 16.814], [4.143, 1.106, 23.927], [9.879, 0.794, 20.086], [1.102, 7.182, 20.183], [9.513, 8.085, 23.831], [0.261, 6.496, 24.135], [5.298, 8.46, 21.879], [2.682, 4.858, 22.319], [6.251, 1.748, 17.832], [5.669, 1.797, 24.935], [4.911, 5.055, 19.844], [0.634, 0.858, 18.533], [8.539, 3.016, 24.635], [6.817, 6.385, 22.736], [1.388, 5.367, 18.909], [7.927, 0.926, 23.205], [10.496, 1.101, 22.194], [4.211, 4.994, 23.828], [10.062, 10.479, 16.836], [0.901, 3.81, 17.681], [1.427, 10.151, 20.545], [5.023, 4.135, 18.147], [3.367, 3.07, 23.997], [5.224, 6.941, 19.478], [7.975, 6.483, 21.01], [1.4, 2.614, 20.531], [5.44, 6.822, 24.11], [2.621, 1.202, 22.405], [1.574, 6.52, 22.566], [8.44, 4.408, 20.434], [2.212, 6.805, 17.863], [5.899, 4.349, 24.615], [8.618, 2.39, 20.365], [6.429, 8.466, 15.836], [6.186, 9.164, 17.881], [9.508, 7.547, 20.305], [6.728, 2.863, 23.695], [8.192, 6.206, 17.671], [1.784, 10.375, 12.489], [0.562, 10.181, 14.756], [1.127, 1.905, 13.665], [5.952, 7.092, 12.815], [4.575, 7.4, 15.633], [7.293, 3.794, 15.712], [4.804, 2.153, 15.08], [8.666, 4.83, 15.241], [8.74, 0.569, 18.265], [5.159, 5.971, 13.637], [5.36, 10.132, 15.497], [1.45, 2.674, 16.862], [4.181, 6.155, 14.884], [7.602, 5.152, 18.633], [1.94, 3.414, 15.473], [0.992, 3.359, 14.231], [1.657, 4.272, 13.18], [4.787, 7.708, 11.965], [7.101, 6.724, 16.718], [7.144, 0.192, 17.453], [1.593, 0.383, 13.951], [0.353, 1.8, 16.261], [8.368, 6.19, 14.116], [2.761, 6.379, 14.223], [10.076, 3.74, 14.492]]}, "structure_after_r2SCAN": {"cell_angstrom": [10.5, 10.5, 30.0], "elements": "Si Si O O Si O Si O Si Si O O O O O O Si O O Si O O Si O O O O O Si O O O O Si O O Si Si O O Si O Si Si O O Si Si O O O O O O Si O O O O O O O Si O O Si O Si Si O O Si O O O O O O Hf O Hf O O O Hf O O O O O O O Hf O O Hf O O O Hf O Hf Hf Hf Hf O Hf O Hf Hf O Hf O O O O O Hf O O Hf Hf O O Hf Hf O O O O O O O O O Hf Hf O O O Hf O Hf Hf P O O O P O O O Ga O O O P P O O P O O O Ga P O O O O", "tags": "01010000111000011101111001001111111001100001110001010110001110011110111022211112211121111122122211112122122121122121211221212111121112221121111211111111111111111111111111", "positions_angstrom": [[4.026, 0.804, 6.035], [8.774, 4.757, 10.27], [7.85, 9.579, 5.188], [8.04, 6.044, 9.614], [6.425, 9.243, 5.946], [7.815, 1.216, 8.402], [9.622, 6.257, 5.864], [5.628, 2.714, 8.682], [4.685, 8.307, 10.416], [2.723, 2.529, 10.301], [2.059, 6.354, 11.538], [0.784, 2.546, 5.344], [5.471, 4.987, 5.395], [0.204, 5.222, 5.163], [9.85, 6.064, 7.482], [5.806, 7.671, 9.452], [6.979, 2.189, 9.467], [1.777, 10.358, 9.741], [6.724, 6.075, 7.456], [6.555, 6.292, 9.043], [10.218, 4.508, 9.564], [3.453, 3.95, 10.1], [1.58, 5.964, 13.013], [9.876, 7.841, 5.517], [8.093, 5.905, 5.354], [4.936, 9.883, 10.534], [2.8, 4.302, 5.283], [1.184, 4.244, 7.356], [9.044, 6.518, 12.73], [6.469, 1.411, 10.809], [1.607, 6.257, 8.933], [2.427, 2.136, 8.779], [6.073, 10.375, 20.435], [4.667, 4.027, 8.981], [5.584, 5.156, 9.639], [3.598, 0.368, 7.568], [8.024, 10.09, 8.312], [1.787, 7.231, 10.196], [6.976, 6.537, 11.997], [4.524, 2.376, 5.878], [1.084, 0.961, 5.647], [5.212, 10.276, 5.562], [9.383, 9.387, 5.758], [9.55, 8.893, 10.762], [0.158, 6.573, 13.302], [3.804, 1.633, 11.082], [1.238, 4.073, 5.744], [2.177, 0.593, 8.357], [4.113, 4.438, 7.536], [5.086, 0.531, 12.984], [6.049, 7.687, 5.548], [3.167, 8.039, 9.931], [2.629, 0.649, 5.166], [8.372, 9.265, 9.686], [4.537, 0.747, 14.508], [6.734, 9.429, 7.548], [9.28, 9.691, 7.364], [1.032, 0.646, 7.234], [7.924, 3.396, 9.994], [1.3, 2.104, 11.03], [0.417, 8.114, 10.272], [10.432, 10.447, 5.065], [4.257, 4.004, 5.978], [6.363, 8.189, 13.848], [9.14, 5.166, 11.784], [1.036, 0.494, 11.057], [10.04, 10.431, 11.142], [0.467, 5.274, 8.376], [5.107, 0.738, 11.386], [9.019, 8.015, 11.996], [2.833, 0.643, 14.526], [6.55, 6.152, 5.861], [4.942, 9.798, 24.1], [7.408, 8.379, 22.757], [2.392, 9.922, 24.213], [7.832, 9.878, 16.116], [3.896, 2.226, 19.97], [8.884, 9.612, 20.364], [5.51, 3.417, 16.511], [9.915, 9.949, 24.256], [9.244, 1.375, 23.903], [4.199, 4.823, 15.517], [-0.378, 8.077, 22.195], [9.697, 5.466, 19.653], [9.011, 4.712, 23.77], [8.284, 7.527, 18.466], [2.382, 2.173, 17.584], [2.451, 5.045, 19.767], [6.112, 3.816, 20.414], [-0.388, 4.766, 22.126], [2.503, 6.579, 24.141], [7.432, 4.527, 22.586], [2.223, 1.265, 19.536], [0.007, 3.038, 24.05], [7.877, 6.404, 24.231], [6.163, 9.983, 22.53], [0.001, 8.792, 17.252], [3.207, 9.785, 19.134], [4.757, 5.233, 22.046], [1.355, 8.835, 18.72], [4.972, 1.323, 22.294], [4.879, 8.839, 19.65], [3.647, 8.261, 23.651], [1.337, 3.034, 22.524], [5.798, 1.919, 19.995], [2.16, 8.288, 22.237], [1.048, 9.985, 22.607], [9.158, 5.79, 16.863], [3.699, 1.075, 23.904], [9.689, 0.895, 20.024], [0.593, 7.454, 19.97], [9.069, 8.054, 23.808], [-0.183, 6.464, 24.112], [4.841, 8.461, 21.847], [2.237, 4.826, 22.296], [6.015, 1.77, 17.945], [5.224, 1.765, 24.912], [4.43, 5.019, 19.819], [0.6, 0.438, 18.402], [8.094, 2.984, 24.612], [6.373, 6.353, 22.714], [1.018, 5.72, 18.719], [7.482, 0.894, 23.182], [10.09, 1.116, 22.198], [3.766, 4.962, 23.805], [9.829, 10.468, 16.69], [0.741, 4.084, 17.491], [1.076, 10.183, 20.582], [4.709, 4.243, 18.078], [2.923, 3.039, 23.974], [4.839, 6.911, 19.534], [7.594, 6.471, 21.018], [0.892, 2.426, 20.406], [4.995, 6.791, 24.088], [2.177, 1.17, 22.382], [1.13, 6.489, 22.543], [8.147, 4.459, 20.411], [2.042, 7.186, 17.896], [5.455, 4.318, 24.592], [8.282, 2.4, 20.355], [6.19, 8.531, 15.884], [5.912, 9.205, 17.918], [9.067, 7.661, 20.31], [6.284, 2.832, 23.672], [7.916, 6.271, 17.661], [1.692, 10.431, 12.484], [0.469, 10.253, 14.738], [0.848, 1.954, 13.608], [5.929, 7.147, 12.839], [4.422, 7.375, 15.603], [7.237, 3.845, 15.79], [4.838, 2.174, 15.108], [8.574, 4.927, 15.306], [8.63, 0.707, 18.202], [5.125, 6.001, 13.604], [5.033, 10.085, 15.457], [1.239, 2.824, 16.845], [4.102, 6.134, 14.824], [7.378, 5.138, 18.547], [1.837, 3.36, 15.403], [0.854, 3.414, 14.19], [1.543, 4.278, 13.116], [4.782, 7.742, 11.949], [6.854, 6.716, 16.641], [6.971, 0.216, 17.615], [1.457, 0.494, 13.914], [0.121, 1.919, 16.369], [8.32, 6.252, 14.134], [2.695, 6.349, 14.149], [9.98, 3.87, 14.511]]}, "run_times": ["melt and quench of 2 cells with the learned potential PET-MAD, 64 runs (170 atoms): 2,056 to 5,456 s each on 4 vCPUs (AMD EPYC, Intel Xeon).", "r²SCAN relaxation, 127 runs (170 atoms): 117 to 1,226 s each on 16 vCPUs (AMD EPYC, Intel Xeon).", "HSE06 single point, 4 runs (170 atoms): 515 to 1,251 s each on 16 vCPUs (AMD EPYC, Intel Xeon)."]}